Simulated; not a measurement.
{"material": "amorphous Si₃₅N₃₀C₂₀H₁₅ at 2.798 g/cm³", "family": "covalent amorphous films", "design": {"base": "Si", "second": "N", "second_percent": 30, "third": "C", "third_percent": 20, "fourth": "H", "fourth_percent": 15, "packing": 101}, "nominal_atomic_percent": {"C": 20.0, "H": 15.0, "N": 30.0, "Si": 35.0}, "method": "One cell of this glass, which learned potentials quenched from the melt and DFT then relaxed. One cell's values scatter about the glass's. Springs hindered gas molecules from forming while it was hot, and where there is Si they also hinder any O from bonding to C or H. The density is an input. So fast a quench leaves far more dangling bonds than a real film has, and the composition may really crystallise or unmix. VASP then calculated the cells in r²SCAN+rVV10 at one k-point, without spin. A cell counts as relaxed if no force is over 0.15 eV/Å. A learned potential proposes how the ions follow a strain or a field, and directions in which it slides are pinned. That can leave one cell's modulus a fifth too high. The moduli are Voigt's averages, an upper bound. Neighbours are counted within 0.4 Å of the sum of their covalent radii but not across four-membered rings, and their means are over the atoms other than hydrogen. The mean bond length averages each kind of bond's median, and leaves out bonds to hydrogen. The formation energy is from the elements' crystals and molecules, whose runs had their own cutoff and k-meshes, with no correction. The electrons' responses are plain r²SCAN's. The spectrum is of independent electrons on a finer mesh, with the empty bands raised by HSE06's shift. The index is at 633 nm, from ε∞ in a finite field, with that spectrum's dispersion. A defect's absorption can pull a cell's index below √ε∞.", "check_against_measurements": {"summary": "Against measurements on deposited films, at their measured densities, this method's mean error, and its root-mean-square error in a change, were: Young's modulus 15% high and 31% (9 cases, and 4 with no value); index 31% high and 76% (10 cases, and 7 with no value); dielectric constant κ 4% low and 23% (13 cases, and 1 with no value). Over amorphous materials of all sorts, they were 1% high and 2% for 50 bond lengths, and 1% high and 13% for 53 coordination numbers. The index did no better than predicting no change. No formation energy or thermal conductivity was compared.", "properties": {"Young's modulus": {"bar": "missed, with an error in a change of 31%, against a bar of 22% and 143% for predicting no change", "least_change_taken_as_resolved": "37%"}, "dielectric constant κ": {"bar": "missed, with an error in a change of 23%, against a bar of 15% and 40% for predicting no change", "least_change_taken_as_resolved": "27%"}, "mean bond length": {"bar": "missed, with an error in a change of 2.7% among films, against a bar of 2% and 22% for predicting no change", "least_change_taken_as_resolved": "4%"}, "mean coordination number": {"bar": "missed, with an error in a change of 13% (15% among films), against a bar of 10% and 69% for predicting no change", "least_change_taken_as_resolved": "17%"}}, "failed": {"refractive index": "an error in a change of 76%, against a bar of 3.5% and 18% for predicting no change"}}, "atoms_in_the_cell": {"C": 23, "H": 17, "N": 35, "Si": 40}, "density_g_per_cm3": 2.798, "youngs_modulus_gpa": 243.986, "mean_coordination": 3.602, "mean_bond_length_angstrom": 1.772, "formation_energy_ev_per_atom": -0.478, "pressure_gpa": 0.256, "static_dielectric_constant": 9.297, "refractive_index": 2.033, "bulk_modulus_gpa": 159.153, "shear_modulus_gpa": 98.026, "electronic_dielectric_constant": 5.273, "hse06_gap_between_levels_at_gamma_ev": 0.994, "failures": [], "structure_from_the_learned_potential": {"cubic_cell_side_angstrom": 10.421, "positions_angstrom": {"C": [[3.272, 9.776, 1.468], [3.116, 9.758, 4.046], [8.815, 7.525, 9.93], [0.583, 8.397, 3.021], [8.691, 4.941, 8.463], [2.865, 9.291, 2.651], [2.96, 6.872, 3.378], [8.299, 7.384, 1.023], [2.057, 8.015, 2.718], [3.387, 4.383, 8.992], [2.758, 3.256, 9.887], [2.141, 8.87, 6.853], [1.41, 1.275, 7.628], [0.887, 4.677, 7.225], [6.475, 2.339, 7.122], [10.154, 5.599, 2.404], [8.798, 10.095, 0.433], [9.603, 4.63, 3.174], [4.027, 0.62, 1.266], [7.478, 1.818, 6.126], [1.68, 4.337, 4.963], [0.683, 3.857, 6.066], [0.193, 9.727, 2.761]], "H": [[10.319, 5.398, 1.345], [3.083, 4.277, 7.961], [6.518, 3.426, 7.22], [1.723, 3.608, 9.927], [8.529, 4.468, 7.488], [0.604, 0.601, 7.985], [3.345, 1.333, 0.804], [9.638, 1.987, 6.963], [3.799, 2.439, 8.051], [3.705, 8.962, 4.523], [8.362, 2.312, 6.531], [2.344, 5.965, 3.347], [4.479, 4.343, 9.03], [2.178, 9.646, 4.589], [1.931, 7.607, 1.701], [4.013, 3.556, 6.51], [4.477, 7.769, 1.266]], "N": [[3.016, 0.01, 9.147], [4.655, 3.27, 2.029], [0.506, 1.672, 4.526], [10.288, 3.808, 10.163], [0.887, 1.183, 0.225], [7.714, 7.125, 6.911], [0.154, 7.092, 5.874], [8.262, 0.823, 3.825], [9.758, 9.924, 5.72], [7.955, 10.351, 8.036], [5.609, 7.302, 4.896], [5.903, 6.036, 2.334], [6.003, 9.053, 10.409], [5.164, 8.109, 7.582], [6.718, 8.948, 2.772], [4.555, 4.822, 4.367], [5.56, 0.968, 9.031], [7.706, 4.492, 0.808], [4.085, 0.571, 6.447], [6.548, 1.091, 1.254], [8.073, 2.213, 9.661], [1.039, 8.797, 0.122], [3.518, 7.609, 9.426], [8.332, 7.149, 4.034], [6.338, 6.433, 9.61], [5.506, 0.955, 3.862], [3.214, 6.423, 6.308], [7.004, 3.415, 3.27], [1.66, 3.115, 2.058], [3.285, 5.449, 0.981], [9.206, 2.32, 1.678], [6.906, 9.498, 5.536], [10.128, 8.725, 8.185], [1.098, 6.253, 9.456], [3.186, 2.288, 4.346]], "Si": [[0.353, 2.659, 0.959], [6.691, 7.384, 3.549], [7.393, 8.978, 1.145], [8.16, 1.33, 0.72], [0.214, 10.119, 0.918], [4.12, 6.557, 1.958], [9.522, 7.263, 2.715], [2.692, 9.134, 10.226], [3.138, 3.701, 1.244], [3.985, 0.814, 4.716], [4.098, 6.458, 4.816], [2.082, 1.509, 9.364], [0.194, 7.709, 9.518], [3.422, 7.799, 7.347], [8.791, 9.32, 9.112], [3.45, 3.758, 5.186], [2.794, 5.973, 9.803], [5.429, 0.285, 0.113], [5.359, 7.844, 9.317], [0.152, 4.906, 8.81], [5.554, 4.328, 3.065], [1.617, 2.825, 3.77], [5.217, 1.602, 2.267], [8.901, 6.534, 5.621], [7.13, 1.394, 8.544], [8.563, 3.816, 9.874], [8.127, 0.018, 6.318], [0.357, 8.705, 6.587], [2.702, 0.011, 7.378], [6.817, 10.237, 3.955], [9.914, 0.302, 4.131], [7.859, 6.54, 8.599], [7.015, 6.054, 0.808], [9.323, 4.266, 4.971], [7.849, 2.456, 4.494], [8.358, 3.723, 2.218], [6.342, 8.058, 6.295], [0.487, 2.067, 6.277], [1.514, 5.908, 6.06], [4.865, 1.599, 7.573]]}}, "structure_relaxed_by_dft": {"cubic_cell_side_angstrom": 10.421, "positions_angstrom": {"C": [[3.264, 9.792, 1.462], [3.154, 9.733, 4.037], [8.804, 7.534, 9.969], [0.639, 8.4, 3.132], [8.68, 4.939, 8.453], [2.88, 9.278, 2.643], [2.973, 6.872, 3.375], [8.292, 7.404, 1.066], [2.089, 7.999, 2.693], [3.451, 4.375, 8.978], [2.788, 3.259, 9.871], [2.124, 8.849, 6.855], [1.422, 1.286, 7.602], [0.945, 4.592, 7.224], [6.458, 2.373, 7.141], [10.169, 5.687, 2.385], [8.807, 10.108, 0.444], [9.631, 4.706, 3.165], [4.021, 0.629, 1.274], [7.487, 1.907, 6.153], [1.678, 4.305, 4.937], [0.604, 3.832, 5.996], [0.166, 9.673, 2.726]], "H": [[10.278, 5.516, 1.31], [3.144, 4.279, 7.946], [6.44, 3.464, 7.266], [1.754, 3.63, 9.918], [8.474, 4.456, 7.492], [0.607, 0.615, 7.945], [3.36, 1.353, 0.797], [9.632, 1.811, 6.845], [3.777, 2.44, 8.04], [3.794, 8.954, 4.482], [8.356, 2.441, 6.541], [2.363, 5.956, 3.345], [4.546, 4.354, 9.059], [2.239, 9.574, 4.616], [1.945, 7.62, 1.67], [4.049, 3.492, 6.511], [4.48, 7.743, 1.225]], "N": [[3.018, 0.008, 9.132], [4.659, 3.285, 2.024], [0.513, 1.592, 4.473], [10.287, 3.817, 10.159], [0.892, 1.199, 0.191], [7.683, 7.12, 6.933], [0.117, 7.037, 5.914], [8.23, 0.832, 3.85], [9.717, 9.872, 5.707], [7.972, 10.389, 8.05], [5.591, 7.306, 4.914], [5.906, 6.038, 2.343], [5.994, 9.067, 10.407], [5.147, 8.112, 7.595], [6.7, 8.958, 2.793], [4.543, 4.813, 4.371], [5.557, 0.991, 9.04], [7.727, 4.515, 0.818], [4.083, 0.552, 6.443], [6.544, 1.095, 1.263], [8.057, 2.232, 9.686], [1.049, 8.798, 0.077], [3.514, 7.599, 9.426], [8.3, 7.159, 4.088], [6.331, 6.44, 9.642], [5.508, 0.988, 3.884], [3.198, 6.393, 6.318], [7.022, 3.462, 3.275], [1.666, 3.099, 2.043], [3.272, 5.443, 0.97], [9.22, 2.338, 1.687], [6.884, 9.533, 5.569], [10.085, 8.677, 8.17], [1.101, 6.237, 9.417], [3.177, 2.265, 4.344]], "Si": [[0.356, 2.668, 0.944], [6.672, 7.395, 3.571], [7.389, 8.993, 1.162], [8.168, 1.344, 0.743], [0.246, 10.13, 0.887], [4.119, 6.544, 1.946], [9.528, 7.332, 2.828], [2.705, 9.123, 10.204], [3.136, 3.695, 1.237], [3.981, 0.803, 4.719], [4.08, 6.452, 4.828], [2.09, 1.526, 9.334], [0.184, 7.689, 9.513], [3.415, 7.776, 7.336], [8.792, 9.329, 9.125], [3.444, 3.732, 5.208], [2.794, 5.952, 9.779], [5.423, 0.295, 0.116], [5.35, 7.84, 9.329], [0.161, 4.869, 8.759], [5.554, 4.336, 3.07], [1.616, 2.785, 3.756], [5.215, 1.616, 2.278], [8.865, 6.508, 5.669], [7.129, 1.427, 8.555], [8.563, 3.83, 9.874], [8.135, 0.053, 6.331], [0.34, 8.667, 6.576], [2.689, 10.414, 7.369], [6.795, 10.249, 3.974], [9.856, 0.248, 4.118], [7.855, 6.54, 8.626], [7.031, 6.071, 0.829], [9.357, 4.276, 4.96], [7.842, 2.477, 4.486], [8.401, 3.764, 2.227], [6.329, 8.071, 6.313], [0.493, 2.033, 6.224], [1.487, 5.846, 6.075], [4.854, 1.597, 7.572]]}}, "run_times": ["melt and quenches on learned NEPs in LAMMPS, and an anneal on PET-MAD-S 1.6, 6 runs (111 to 115 atoms): 3,332 to 6,141 s each on 4 vCPUs (AMD EPYC, Intel Xeon).", "r²SCAN+rVV10 relaxation in VASP, 6 runs (111 to 115 atoms): 278 to 1,634 s each on 16 vCPUs (AMD EPYC).", "r²SCAN response to a field in VASP, 4 runs (111 to 115 atoms): 910 to 2,537 s each on 16 vCPUs (AMD EPYC).", "r²SCAN+rVV10 force constants in VASP, 4 runs (111 to 115 atoms): 465 to 769 s each on 16 vCPUs (AMD EPYC, Intel Xeon).", "r²SCAN+rVV10 elastic constants in VASP, 6 runs (111 to 115 atoms): 710 to 1,248 s each on 16 vCPUs (AMD EPYC).", "HSE06 levels in VASP, 4 runs (111 to 115 atoms): 107 to 136 s each on 16 vCPUs (AMD EPYC).", "r²SCAN optical spectrum in VASP, 4 runs (111 to 115 atoms): 243 to 466 s each on 16 vCPUs (AMD EPYC, Intel Xeon)."]}